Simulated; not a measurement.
{"formula": "Y4CoPd", "space_group": "C2/c", "property": "altermagnetism and spin splitting", "method": {"name": "r²SCAN", "program": "dft", "known_error": "Its classing of a given order agreed with a second analysis for all 137 antiferromagnets in our tests, so it is as sure as the calculated order and structure."}, "notes": ["In the calculated order, spins are parallel out to 6.30 Å, and opposed in all of the Co–Co pairs at 7.55 Å and in half at 7.57 Å. The real crystal's pattern can be another.", "The remaining notes are on the crystal's structure and ground state.", "r²SCAN puts the magnetic metals Cr, Fe and Co too low in energy beside many of their compounds, so one that has been made can seem unstable, most of all where that element is among its competing phases.", "r²SCAN can give a metal moments that are too large, or that the real one lacks, and can choose the wrong order."], "structure": {"cell": {"a": 8.926, "b": 13.088, "c": 6.296, "beta": 123.49}, "sites": [["Y", "8f", 0.1237, 0.1745, 0.0982], ["Y", "8f", 0.2052, 0.4362, 0.2749], ["Co", "4e", 0, 0.9995, 0.25], ["Pd", "4e", 0, 0.6343, 0.25]], "relaxed_in": "r²SCAN", "starting_structure": "a calculated one from the Alexandria database"}, "values": {"is_altermagnet": false, "largest_spin_moment_within_a_sphere_μB": 1.16}, "ground_state": {"method": "r²SCAN", "program": "dft", "energy_above_hull_meV_per_atom": 57, "magnetic_order": "antiferromagnetic"}, "notes_on_the_results": {"notes": ["It isn't an altermagnet, since a translation takes one spin's atoms to the other's, which makes the two spins' bands the same at every k-point. None of the orders that were searched is one."]}}